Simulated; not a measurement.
{"formula": "C7H3AgN2O6", "space_group": "P2_1/c", "property": "band gap", "method": {"name": "HSE06, without phonons or spin–orbit coupling, but for the values that name the coupling", "program": "dft", "known_error": "In our tests on 80 compounds of Cu or Ag, HSE06 missed the measured gap by 0.35 eV on average, and was usually too narrow."}, "notes": ["Coordinates of k are in the reciprocal axes of the conventional cell."], "structure": {"cell": {"a": 5.401, "b": 9.082, "c": 16.032, "beta": 94.17}, "sites": [["Ag", "4e", 0.186, 0.0882, 0.4698], ["C", "4e", 0.2201, 0.5117, 0.6753], ["C", "4e", 0.3108, 0.5434, 0.1411], ["C", "4e", 0.3432, 0.6373, 0.2876], ["C", "4e", 0.3251, 0.0622, 0.111], ["C", "4e", 0.3228, 0.5113, 0.7573], ["C", "4e", 0.4531, 0.5613, 0.2247], ["C", "4e", 0.4565, 0.6376, 0.368], ["O", "4e", 0.0821, 0.1061, 0.9189], ["O", "4e", 0.1081, 0.1543, 0.7877], ["O", "4e", 0.0985, 0.5997, 0.1344], ["O", "4e", 0.1263, 0.7339, 0.9156], ["O", "4e", 0.4129, 0.0312, 0.5866], ["O", "4e", 0.4352, 0.7131, 0.5048], ["N", "4e", -0.0057, 0.5972, 0.6549], ["N", "4e", 0.3313, 0.7113, 0.4344], ["H", "4e", 0.1651, 0.6899, 0.2741], ["H", "4e", 0.2423, 0.0598, 0.0477], ["H", "4e", 0.2322, 0.5688, 0.8057]], "relaxed_in": "r²SCAN+rVV10", "starting_structure": "a measured one from the Crystallography Open Database"}, "values": {"band_gap_eV": 2.35, "gap_type": "direct", "valence_top_at": "zone-boundary point k = (0.5, 0, 0)", "conduction_bottom_at": "zone-boundary point k = (0.5, 0, 0)", "least_direct_gap_eV": 2.35, "band_gap_with_spin_orbit_eV": 2.32}, "ground_state": {"method": "r²SCAN+rVV10", "program": "dft", "energy_above_hull_meV_per_atom": 531, "band_gap_eV": 1.16, "magnetic_order": "none"}, "notes_on_the_results": {"notes": ["The valence bands are as high at the zone-boundary point k = (0.5, 0.5, 0), to within 0.01 eV.", "The gap with spin–orbit coupling is HSE06's, less the 0.03 eV that the coupling takes from the gap in r²SCAN on this structure.", "The remaining notes are on the crystal's structure and ground state.", "Its volume ends 8% smaller and its cell's b ends 7% shorter than in the measured structure from which it began. The calculation leaves out thermal and zero-point expansion."]}, "run_times": {"this_property": ["HSE06 single point with band energies (76 atoms, 18 k-points, bands at 6 k-points): 62 s on 32 vCPUs (AMD EPYC).", "r²SCAN single point, 2 runs (76 atoms): 14 s (16 k-points) and 20 s (48 k-points) on 16 vCPUs (AMD EPYC).", "r²SCAN single point with band energies, 3 runs (76 atoms, 16 k-points): from 12 s (bands at 10 k-points) to 37 s (bands at 63 k-points) on 16 vCPUs (AMD EPYC), summing to 77 s.", "r²SCAN+SOC single point with band energies (76 atoms, 16 k-points, with a search for the band edges over many further k-points): 32 s on 16 vCPUs (AMD EPYC).", "Together these used 71 vCPU-minutes.", "Of these, the runs added for a study of the band edges with spin–orbit coupling (methods run: r²SCAN, r²SCAN+SOC) used 38 vCPU-minutes.", "A calculation may also rest on runs that weren't added for it."]}}